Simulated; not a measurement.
{"formula": "C16H12FeN8", "space_group": "C2/c", "property": "effective masses", "method": {"name": "r²SCAN+rVV10 without spin–orbit coupling or phonons, as the bare bands' conductivity masses, averaged over each edge's carriers at 300 K", "program": "The DFT code and BoltzTraP2 26.3.1"}, "notes": ["A carrier's mass is the harmonic mean over directions.", "The distance to the next band is the least at one k-point, among the states within 0.1 eV of the edge.", "A density-of-states mass gives the effective density of states at 300 K, and can lie under the conductivity mass where a band isn't parabolic.", "Values are capped at 50 mₑ. A heavier mass is only rough, and the interpolation's noise can make it far too light.", "Coordinates of k are in the reciprocal axes of the conventional cell.", "The remaining notes are on the crystal's structure and ground state.", "The gap in r²SCAN+rVV10 is typically 20 to 30% too narrow, by our tests."], "caution": "Some of these results are doubtful; see the notes after them.", "structure": {"cell": {"a": 15.967, "b": 9.352, "c": 12.361, "beta": 123.12}, "sites": [["Fe", "4c", 0.25, 0.25, 0], ["C", "8f", 0.0442, 0.172, 0.9427], ["C", "8f", 0.0549, 0.1531, 0.2697], ["C", "8f", 0.1101, 0.2885, 0.3345], ["C", "8f", 0.1062, 0.3516, 0.4338], ["C", "8f", 0.1166, 0.1682, 0.7169], ["C", "8f", 0.1523, 0.4817, 0.4841], ["C", "8f", 0.1657, 0.3597, 0.2952], ["C", "8f", 0.2098, 0.4899, 0.3497], ["N", "8f", 0.047, 0.135, 0.5991], ["N", "8f", 0.1274, 0.2044, 0.9871], ["N", "8f", 0.1829, 0.1928, 0.8221], ["N", "8f", 0.2017, 0.4468, 0.9412], ["H", "8f", 0.0584, 0.1345, 0.1849], ["H", "8f", 0.0667, 0.3005, 0.4719], ["H", "8f", 0.0929, 0.0623, 0.3346], ["H", "8f", 0.1486, 0.4662, 0.0595], ["H", "8f", 0.1738, 0.3147, 0.2205], ["H", "8f", 0.2517, 0.4516, 0.8188]], "relaxed_in": "r²SCAN+rVV10", "starting_structure": "a measured one from the Crystallography Open Database"}, "values": {"electron_mass_mₑ": 15, "electron_masses_by_direction_mₑ": {"at 5° from [101]": 7.3, "along b": 28, "at 12° from [10−1]": 36}, "electron_density_of_states_mass_mₑ": 13, "effective_density_of_conduction_states_at_300_K_per_cm3": 1.2e+21, "conduction_bottom_at": "near k = (0, 0.4, 0)", "distance_to_the_next_conduction_band_eV": 0.0, "hole_mass_mₑ": 1.9, "hole_masses_by_direction_mₑ": {"at 15° from the normal to the bc plane": 0.66, "along b": 18, "at 15° from c": "over 50"}, "hole_density_of_states_mass_mₑ": 6.0, "effective_density_of_valence_states_at_300_K_per_cm3": 3.7e+20, "valence_top_at": "near k = (0, 0.4, 0)", "distance_to_the_next_valence_band_eV": 0.08}, "ground_state": {"method": "r²SCAN+rVV10", "program": "dft", "energy_above_hull_meV_per_atom": 237, "magnetic_order": "none"}, "notes_on_the_results": {"notes": ["Holes, whose edge lies at a point near k = (0, 0.4, 0): 0.66 mₑ at 15° from the normal to the bc plane, 18.4 along b and 250 at 15° from c, with a harmonic mean of 1.91. Their density-of-states mass, with all bands and valleys, is 6.02 mₑ. At the edge's own wavevector, the next band lies 0.15 eV lower. Among the states within 0.1 eV of the edge, that vertical distance falls to about 0.08 eV.", "The remaining notes are on the crystal's structure and ground state.", "Its volume ends 11% smaller than in the measured structure from which it began. The calculation leaves out thermal and zero-point expansion.", "An atom of Fe has a shortest bond of 1.92 Å, against 2.15 in the starting structure. So it may have ended in a lower spin state than the real crystal's, and then the structure, moments and gap aren't the real one's."], "on_the_method": {"known_error": "We have no test on bands as narrow as its electrons', whose masses depend strongly on the functional, and whose real carriers often hop as small polarons."}}, "run_times": {"this_property": ["r²SCAN+rVV10 single point with band energies, 7 runs (74 atoms, 16 k-points): from 8 s (bands at 2 k-points) to 2.4 min (bands at 320 k-points) on 16 vCPUs (AMD EPYC), summing to 8.2 min.", "BoltzTraP2, band interpolation and Boltzmann transport (74 atoms, 11 bands, 700 irreducible k-points): 13 s on 4 vCPUs (AMD EPYC).", "Together these used 2.2 vCPU-hours."]}}